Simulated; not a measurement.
{"formula": "La4AuGe3", "space_group": "Pmm2", "property": "orbital make-up of the electronic states", "method": {"name": "r²SCAN, with Löwdin's projections of the states", "program": "our DFT code", "known_error": "In our tests on 61 crystals, our DFT code and VASP agreed within 0.05 eV on a centre and 1 point on a share nine times in ten, but another choice of orbitals often changes a share by 10 to 60% of itself, and typically moves a centre by 0.1 eV, or by 0.3 for an early metal's d and 0.7 for a metal's p."}, "notes": ["Our DFT code projects the states on free atoms' orbitals, made orthogonal by Löwdin's method, and our own script averages over energy, so counts and shares are approximate.", "A shell's centre is the mean energy of the middle 80% of its filled states, over all its element's atoms, and its marks are the means around their 10% and 90% points. Its count includes its share of the bonds, so a formally empty shell has one too.", "Energies are from the Fermi level, and states are counted down to −12 eV, or −17 for La 5d, Ge 4s and Ge 4p. A shell may have gaps between its marks, so its centre is a mean and needn't be a level. Weight in a distant band can pull a mark far out, and the centre too.", "Densities of states are of both spins, and are converged to about 5%, except beside narrow peaks and in dips. Those at the Fermi level are averaged over about 0.1 eV, so beside a steep edge they take in its tail.", "The rest of the states lies in shells that aren't named, such as most elements' outer s, or in no orbital, as between the atoms. Most metals' empty p shells aren't projected on, so their neighbours' counts and shares take in part of that weight.", "The d shell of La is wide enough to take in part of the neighbours' states, so its weight in the filled states and at the Fermi level can be too high.", "The f shell of La is empty in the free atom, so its count is mixed in from other states, and its weight in the filled states and at the Fermi level depends much on the projection.", "These states are calculated without spin–orbit coupling, which would split Au 5d.", "The remaining notes are on the crystal's structure and ground state.", "r²SCAN can give a metal moments that are too large, or that the real one lacks, and can choose the wrong order."], "caution": "The crystal's structure or ground state is in some doubt; see the notes after the results.", "structure": {"cell": {"a": 4.298, "b": 4.442, "c": 11.536}, "sites": [["La", "1a", 0, 0, 0], ["La", "1b", 0, 0.5, 0.4952], ["La", "1c", 0.5, 0, 0.2769], ["La", "1d", 0.5, 0.5, 0.7731], ["Au", "1a", 0, 0, 0.7169], ["Ge", "1b", 0, 0.5, 0.214], ["Ge", "1c", 0.5, 0, 0.5595], ["Ge", "1d", 0.5, 0.5, 0.0594]], "relaxed_in": "r²SCAN", "starting_structure": "a calculated one from the Alexandria database"}, "values": {"filled_shells": {"La 5d": {"electrons_per_atom": 2.1, "centre_eV": -1.91, "lower_mark_eV": -6.5, "upper_mark_eV": -0.3}, "La 4f": {"electrons_per_atom": 0.1, "centre_eV": -1.59, "lower_mark_eV": -5.3, "upper_mark_eV": -0.2}, "Au 5d": {"electrons_per_atom": 9.5, "centre_eV": -5.0, "lower_mark_eV": -5.3, "upper_mark_eV": -4.5}, "Ge 4s": {"electrons_per_atom": 1.4, "centre_eV": -8.21, "lower_mark_eV": -9.6, "upper_mark_eV": -5.3}, "Ge 4p": {"electrons_per_atom": 2.9, "centre_eV": -2.06, "lower_mark_eV": -4.6, "upper_mark_eV": -0.7}}, "states_at_the_fermi_level_per_eV_per_atom": 0.51, "mean_states_per_eV_per_atom_in_ranges_from_the_fermi_level": {"−1.5 to 0 eV": 0.69, "−0.3 to 0 eV": 0.62, "0 to 0.3 eV": 0.67, "0 to 1.5 eV": 0.79}, "shares_at_the_fermi_level_percent": {"La 5d": 63, "Ge 4p": 18, "La 4f": 6, "Ge 4s": 2, "Au 5d": 2, "the rest": 9}, "states_at_the_fermi_level_per_eV_per_atom_of_its_element": {"La 5d": 0.64, "La 4f": 0.064, "Au 5d": 0.062, "Ge 4s": 0.022, "Ge 4p": 0.25}}, "ground_state": {"method": "r²SCAN", "program": "our DFT code", "energy_above_hull_meV_per_atom": 66, "magnetic_order": "ferromagnetic", "kind_of_order_is_decided_in_this_method": false}, "notes_on_the_results": {"notes": ["Within 1.5 eV of the Fermi level the density of states, per eV and atom and averaged over about 0.1 eV, is highest (1.18) at +0.50 eV. It stays above half of that from +0.08 to +0.83 eV. Within 1.5 eV of the Fermi level it is lowest (0.51) at −0.05 eV.", "The remaining notes are on the crystal's structure and ground state.", "The magnetic order is undecided, since a rougher run with opposed spins, which are slight within the atomic spheres, ended near or below parallel spins and wasn't followed up."]}, "run_times": {"this_property": ["Our DFT code, r²SCAN single point with density of states (8 atoms, 192 k-points, 1,350-point k-mesh for the density of states, spin-polarised): 2.0 min on 16 vCPUs (AMD EPYC)."]}}